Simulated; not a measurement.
{"material": "amorphous Hf₅₄Y₃₈Al₈ oxynitride with 19% N", "nominal_atomic_percent": {"Al": 3.06, "Hf": 20.64, "N": 11.74, "O": 50.04, "Y": 14.52}, "how_its_cells_were_made": "The learned potential PET-MAD-S 1.6 cooled 6 melts of about 102 atoms (starting temperature 4200 to 4500 K) at 93 to 300 K/ps, with its pressure corrected to DFT's, to 45% of their starting temperature, and then to 300 K in a few ps. VASP, in r²SCAN+rVV10 without spin, then relaxed each glass's atoms and volume at 0 K. Springs kept the hot anions from pairing. So fast a quench leaves more disorder than a real glass has, and the composition may really crystallise or unmix.", "cell": "Number 3 of 6. One cell's values scatter about the glass's.", "atoms_in_the_cell": {"Al": 3, "Hf": 21, "N": 12, "O": 51, "Y": 15}, "structure": {"method": "A learned potential's quench, last relaxed in r²SCAN+rVV10 by our DFT code.", "cubic_cell_side_angstrom": 11.295, "positions_angstrom": {"Al": [[6.66, 10.12, 4.34], [2.72, 6.57, 9.89], [0.89, 5.88, 6.52]], "Hf": [[3.43, 9.26, 10.99], [5.35, 7.52, 4.6], [0.14, 1.89, 2.09], [7.74, 4.43, 5.25], [3.9, 10.54, 5.82], [10.29, 0.7, 7.54], [8.52, 3.59, 2.19], [4.94, 8.12, 8.01], [7.08, 2.27, 7.9], [3.22, 3.54, 0.77], [7.57, 6.41, 8.3], [6.49, 9.79, 10.48], [0.34, 4.47, 0.08], [9.01, 6.82, 0.16], [7.38, 10.2, 7.15], [1.03, 0.24, 4.67], [1.49, 3.78, 8.5], [9.74, 3.91, 7.95], [7.97, 9.29, 1.91], [1.71, 8.43, 4.91], [6.78, 3.96, 10.68]], "N": [[1.36, 2.66, 0.61], [7.65, 2.49, 0.56], [1.85, 10.17, 6.03], [2.71, 4.73, 2.27], [7.43, 8.21, 0.29], [5.67, 9.27, 5.89], [7.07, 2.96, 3.67], [7.92, 5.24, 0.81], [5.03, 8.48, 10.0], [2.03, 4.9, 10.24], [4.12, 3.8, 4.72], [5.05, 10.58, 0.52]], "O": [[3.73, 9.74, 7.81], [9.67, 8.28, 1.94], [10.55, 0.62, 5.58], [0.07, 2.53, 7.67], [1.01, 7.58, 3.1], [10.75, 3.57, 9.89], [7.89, 10.83, 0.41], [5.78, 2.5, 9.43], [4.26, 2.04, 1.76], [1.93, 8.18, 9.86], [2.22, 4.62, 6.8], [1.29, 0.18, 2.55], [6.71, 8.62, 3.36], [9.49, 1.78, 2.65], [0.31, 11.16, 8.7], [11.26, 5.21, 7.83], [2.69, 10.87, 10.05], [5.94, 6.69, 6.9], [0.51, 5.53, 4.85], [7.08, 0.93, 6.38], [5.02, 6.76, 2.59], [4.44, 0.91, 6.89], [0.27, 9.73, 4.07], [6.19, 3.58, 6.62], [6.25, 5.68, 4.65], [3.49, 7.02, 0.17], [8.92, 5.03, 3.75], [3.64, 6.59, 8.34], [6.27, 5.82, 9.68], [10.66, 3.96, 1.92], [8.63, 5.47, 6.83], [9.12, 6.64, 9.53], [8.15, 10.23, 5.29], [8.84, 2.91, 6.34], [3.49, 6.86, 5.1], [10.89, 0.44, 0.52], [7.1, 8.48, 8.35], [8.95, 1.73, 8.72], [7.65, 11.04, 2.97], [3.04, 0.75, 4.56], [5.12, 4.44, 0.5], [1.12, 7.61, 6.68], [9.18, 10.4, 7.85], [0.76, 2.24, 3.97], [2.62, 2.24, 9.11], [5.36, 0.0, 3.95], [7.93, 4.05, 8.9], [6.5, 11.18, 8.88], [2.48, 9.27, 1.46], [10.94, 6.28, 0.71], [3.47, 9.2, 4.03]], "Y": [[1.5, 9.4, 8.12], [5.21, 4.51, 2.99], [2.03, 3.94, 4.33], [8.62, 1.07, 4.59], [9.03, 1.1, 10.87], [1.18, 1.03, 10.32], [5.69, 6.75, 0.31], [4.32, 0.74, 8.99], [3.53, 11.06, 2.54], [10.7, 6.05, 3.02], [0.35, 9.49, 1.97], [2.91, 6.99, 2.24], [6.33, 1.0, 1.66], [4.43, 5.11, 6.51], [5.2, 1.98, 5.11]]}}, "density": {"method": "The volume that VASP's r²SCAN+rVV10 gave after the learned potential's quench.", "known_error": "It was 4% from the measured density (root mean square) in 45 oxide glasses and dense films.", "g_per_cm3": 7.08}, "thermal_conductivity": {"method": "Calculated by the harmonic theory of Allen and Feldman, in r²SCAN+rVV10 without spin, by our plane-wave PAW DFT code. That relaxed the cell's atoms again at its volume, to 0.003 eV/Å, and found its force constants by perturbation theory, at 500 eV and Γ. They were interpolated to 4×4×4 wavevectors, with the long-ranged forces of the Born charges. A mode's diffusivity sums its couplings to the others by the heat flux, and we gave that sum's delta function a Gaussian's standard deviation of 1.1 meV, which is four spacings of the lower half of the modes. The modes have Bose–Einstein statistics, and the structure is frozen at every temperature. Anharmonicity, the long free paths of sound waves, any electrons' heat and a film's interfaces are left out.", "known_error": "It usually reads low, and it failed its check on films. For about 55 bulk oxide glasses at room temperature, it gave a median 0.8 of the measured value, and 0.65 to 1.1 for eight in ten. About a quarter of those were measured as diffusivities, which we multiplied by our own heat capacities. For 19 oxide and nitride films the median was 0.8 too, but that range was 0.5 to 1.6, and it predicted the changes between one laboratory's films no better than assuming none. In–Zn and In–Ga–Zn oxides read 0.45 to 0.75, and no oxide of Hf or Zr could be checked. Other temperatures are nearly unchecked, and the cold values can be much lower still, as Si₃N₄'s was at 100 K.", "cautions": ["Some of these results are doubtful; see the notes after them."], "at_300_k_w_per_m_k": 0.738, "along_x_y_and_z_at_300_k_w_per_m_k": [0.717, 0.734, 0.763], "by_temperature_w_per_m_k": {"100 K": 0.39, "150 K": 0.522, "200 K": 0.619, "250 K": 0.689, "300 K": 0.738, "400 K": 0.8, "500 K": 0.834, "600 K": 0.854}, "notes_on_the_results": {"cautions": ["In this cell, the Bragg reflections are near or over our limit for a glass, so there may be some crystalline order.", "In this cell, some interpolated modes away from Γ are imaginary, and are left out."]}}, "dielectric_response": {"method": "Perturbation theory in r²SCAN+rVV10 by our DFT code, on a shifted 2×2×2 mesh, with the ions' part from the harmonic modes at Γ. One soft mode can dominate that part in a cell.", "known_error": "These weren't themselves checked against measurements. In 356 oxide cells both constants were a median 2% above those of a method in VASP, whose static constant erred by about 25% against measured oxides. That one was 1.6 to 1.8 times too high for five of nine films with much La or Zr, and only 0.4 to 0.6 of the four highest measured constants, those of Nb₂O₅, SrTa₂O₆, LaLuO₃ and a bismuth borate.", "electronic_dielectric_constant": 4.32, "static_dielectric_constant": 17.6, "mean_born_charges_e": {"Al": 2.82, "Hf": 4.52, "N": -2.97, "O": -2.42, "Y": 3.72}}, "notes_on_the_results": {"remarks": ["1 of the 6 melts showed Bragg peaks at first, and ended amorphous only when cooled again, faster."]}, "run_times": ["r²SCAN+rVV10 relaxation, perturbation theory with a field and Allen–Feldman sums in our DFT code (102 atoms): 974 s on 16 vCPUs (AMD EPYC)."]}